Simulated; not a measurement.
{"reaction": "Mo(NEt2)6 + NH3 → Mo(NH2)(NEt2)5 + HNEt2", "what": "Exchange of NEt2 in hexakis(diethylamido)molybdenum with NH3, in the gas", "ligands": {"NEt2": "diethylamido", "NH2": "amido"}, "about": "Each species is calculated as one uncharged molecule in vacuum, in its lowest form found, whatever its form in a real solid, liquid or vapour. Molecules are chosen to fill series, and some have never been made.", "series": ["Exchange of X in MoX6 with NH3, in the gas"], "method": {"program": "The DFT code, in Gaussian basis sets, with all electrons and scalar relativity (X2C).", "structures": "Shapes, conformers and spins were searched with the learned potential OrbMol-v2. The lowest few of each spin were then relaxed in PBE0-D3(BJ), which also gave the harmonic vibrations. That used x2c-TZVPPall on C and H, and the energies' basis on other atoms.", "energies": "Single points on those structures, each with a search for lower electronic states, in x2c-TZVPPall (quadruple zeta from K on) with added diffuse functions, and with no counterpoise correction. Open shells are unrestricted, and so is a singlet where that lowers it. Each species has the spin that is lowest in ωB97M-V, which is the main method. ωB97M(2) is a double hybrid.", "thermal_terms": "An ideal gas at 1 bar, of rigid rotors with PBE0-D3(BJ)'s unscaled harmonic vibrations. The entropy of modes under about 100 cm⁻¹ is damped by Grimme's formula. Only one conformer counts, so entropies and free energies of floppy molecules are rough. All the methods share these terms, and the spin–orbit shift.", "charges_and_bond_orders": "Intrinsic charges and spin populations come from the DFT code's own form of intrinsic atomic orbitals, and bond orders are Wiberg–Mayer indices in similar orbitals.", "spin_orbit_coupling": "Its shift is that of self-consistent two-component PBE0, in a triple-zeta basis with spin–orbit core potentials on heavy atoms. A light degenerate radical has its first-order lowering instead, and a free F, Cl or Br atom has its hydride's shift plus that lowering (an atom's from the DFT code's built-in PBE atom)."}, "check_against_measurements": "This reaction counts as unchecked, as the check had too few cases like it. On 30 measured exchange enthalpies (nearly all the mean, per ligand, of replacing all of a centre's halides, methyls or hydrides with HF or water), ωB97M-V is off by a mean of 5 kJ/mol (11%), and passes the marks that were set beforehand.", "check_of_the_search": "Of 139 random reactions that were searched again, with 2.5 times the effort and other random starts, 0 of 263 species and 2 of 32 saddles came out over 4 kJ/mol lower. The largest fall in a barrier was 41 kJ/mol (13%). The reaction enthalpies moved by a mean of 0.1 kJ/mol (0.04%). That leaves out 1 whose repeat hadn't ended.", "doubts": ["Some of these results are doubtful; see the notes after them."], "products_less_reactants": {"enthalpy_at_298_K_kJ_per_mol": {"ωB97M-V": -20.1, "PBE0-D3(BJ)": -16.1, "r²SCAN-D4": -18.8, "ωB97M(2)": -8.0}, "agreement": "The 4 values agree on its sign. They span 12 kJ/mol, or 60% of ωB97M-V's.", "its_parts_kJ_per_mol": {"ωB97M-V electronic energy": -18.1, "spin–orbit shift": 0.0, "PBE0-D3(BJ) zero-point energy": 1.0, "heating to 298 K": -3.1}, "PBE0-D3(BJ)_entropy_at_298_K_J_per_mol_K": 60, "ωB97M-V_Gibbs_energy_at_1_bar_kJ_per_mol": {"298 K": -38, "500 K": -51, "700 K": -64}, "D3(BJ)_dispersion's_part_of_PBE0's_value_kJ_per_mol": 37.3}, "barrier": {"path": "One step, in the reactant's spin, in which one molecule of the co-reactant binds to the centre, and passes a hydrogen to the leaving ligand's donor atom. No other mechanism was searched, and one may be faster. Any complex of the two reactants isn't calculated here. Where a Lewis acid meets a base such as NH3 or H2O, the barrier from their complex can be higher by 100 kJ/mol or more.", "search": "It's the lowest found in 48 tries with the learned potential OrbMol-v2, refined in PBE0-D3(BJ). Only the potential's own saddle, which lies close by, was followed downhill to both sides.", "check_against_measurements": "This kind of step is unchecked, as the check had no such case. A check on 9 measured activation energies (of β-hydride elimination from alkyls of B, Al and Ga, and of the decay of SiH4, Si2H6 and GeH4) missed its marks, as only 5 gave a saddle in PBE0. With ωB97M-V added for such saddles, 9 of the same cases give one, and ωB97M-V is off by a mean of 10 kJ/mol (6.3%), and most on Si2H6, whose saddle lies under its products. Its changes between like molecules are 83% off, and too few are clear for a verdict.", "from_the_separate_reactants_to_the_saddle_without_tunnelling": {"enthalpy_at_298_K_kJ_per_mol": {"ωB97M-V": 293.1, "PBE0-D3(BJ)": 292.3, "r²SCAN-D4": 278.7, "ωB97M(2)": 296.3}, "agreement": "The 4 values agree on its sign. They span 18 kJ/mol, or 6% of ωB97M-V's.", "its_parts_kJ_per_mol": {"ωB97M-V electronic energy": 297.1, "spin–orbit shift": 0.0, "PBE0-D3(BJ) zero-point energy": 4.0, "heating to 298 K": -8.0}, "PBE0-D3(BJ)_entropy_at_298_K_J_per_mol_K": -181, "ωB97M-V_Gibbs_energy_at_1_bar_kJ_per_mol": {"298 K": 347, "500 K": 382, "700 K": 416}, "D3(BJ)_dispersion's_part_of_PBE0's_value_kJ_per_mol": -21.0}, "saddle_in_PBE0-D3(BJ)": {"imaginary_wavenumber_cm⁻¹": 1022, "breaking": [{"bond": "N–H", "length_Å": 1.177, "order": 0.53}, {"bond": "Mo–N", "length_Å": 2.488, "order": 0.33}], "forming": [{"bond": "N–H", "length_Å": 1.364, "order": 0.34}, {"bond": "Mo–N", "length_Å": 2.259, "order": 0.51}], "moving_hydrogen's_intrinsic_charge_e": 0.29, "centre's_intrinsic_charge_e": 1.5, "atoms_Å": "Mo 0.000 0.000 0.000; C -2.274 -1.140 3.908; C -1.132 -1.493 2.961; N -1.427 -1.312 1.559; C -2.554 -2.139 1.122; C -2.576 -3.595 1.567; H -2.593 -0.105 3.762; H -1.954 -1.252 4.947; H -3.149 -1.777 3.764; H -0.284 -0.855 3.199; H -0.795 -2.519 3.180; H -2.592 -2.109 0.028; H -3.511 -1.696 1.449; H -1.680 -4.140 1.273; H -3.438 -4.097 1.120; H -2.674 -3.686 2.650; C 3.444 -1.560 2.214; C 1.924 -1.412 2.119; N 1.397 -0.151 1.610; C 2.024 0.906 2.405; C 1.906 0.799 3.926; H 3.676 -2.595 2.473; H 3.951 -1.336 1.276; H 3.884 -0.929 2.988; H 1.529 -2.224 1.531; H 1.539 -1.585 3.132; H 1.621 1.862 2.104; H 3.099 0.933 2.176; H 2.325 1.704 4.373; H 0.872 0.716 4.259; H 2.457 -0.049 4.335; C 0.886 2.409 -3.224; C 1.338 1.096 -2.593; N 1.256 1.034 -1.142; C 2.303 1.891 -0.594; C 3.711 1.315 -0.609; H 1.514 3.253 -2.939; H -0.143 2.648 -2.962; H 0.943 2.318 -4.312; H 0.743 0.289 -2.995; H 2.378 0.920 -2.898; H 2.315 2.826 -1.164; H 2.033 2.157 0.418; H 3.817 0.510 0.115; H 4.420 2.100 -0.335; H 4.001 0.937 -1.590; C 0.151 4.321 0.826; C -0.448 3.052 0.228; N -0.238 1.849 0.995; C -0.682 1.991 2.370; C -2.091 2.534 2.623; H 1.222 4.204 0.997; H -0.312 4.596 1.774; H 0.009 5.155 0.135; H -1.525 3.246 0.051; H -0.029 2.904 -0.764; H 0.003 2.647 2.928; H -0.608 1.017 2.844; H -2.264 3.497 2.140; H -2.871 1.845 2.303; H -2.212 2.688 3.698; C -3.256 0.080 -2.813; C -1.835 0.545 -2.492; N -0.969 -0.424 -1.834; C -0.864 -1.610 -2.671; C -0.633 -1.448 -4.173; H -3.822 0.908 -3.244; H -3.264 -0.737 -3.535; H -3.802 -0.270 -1.934; H -1.878 1.455 -1.898; H -1.379 0.842 -3.445; H -0.048 -2.205 -2.287; H -1.778 -2.213 -2.552; H -0.589 -2.446 -4.613; H -1.427 -0.904 -4.686; H 0.313 -0.956 -4.404; C 0.628 -4.297 -0.961; C 0.167 -3.064 -0.193; N 0.840 -1.800 -0.450; C 2.252 -1.932 -0.755; C 2.591 -2.125 -2.230; H 0.049 -5.149 -0.600; H 1.681 -4.532 -0.805; H 0.451 -4.215 -2.035; H -0.890 -2.928 -0.396; H 0.226 -3.305 0.877; H 2.694 -2.761 -0.190; H 2.751 -1.036 -0.412; H 2.202 -3.058 -2.633; H 2.202 -1.308 -2.833; H 3.678 -2.141 -2.346; N -2.182 0.546 0.210; H -2.001 -0.145 1.146; H -2.821 0.097 -0.423; H -2.406 1.521 0.310"}}, "rates": {"method": "Transition-state theory for this one path, with no tunnelling or recrossing, for a free precursor molecule in 100 Pa of the co-reactant. It's capped where the step or its reverse would outrun the collisions of hard spheres 5 Å across. Where the two bind by over about 90 kJ/mol, most of the precursor can be held as their complex, and reacts more slowly than this. It's the forward rate alone, in the high-pressure limit, so a small molecule at a reactor's pressure can be far slower, and a surface far faster. The rates aren't checked against measurements, and an error of 10 kJ/mol changes one 8-fold at 300 °C. The methods share their entropies, whose error can be tenfold too, and isn't in the spread.", "200 °C": {"log10_of_the_rate_per_s": {"ωB97M-V": -31.7, "PBE0-D3(BJ)": -31.6, "r²SCAN-D4": -30.1, "ωB97M(2)": -32.0}, "spread_across_methods_in_powers_of_ten": 1.9, "in_ωB97M-V": {"set_by": "the saddle", "ΔH_kJ_per_mol": 293, "log10_of_the_prefactor_of_exp(−ΔH/RT)_per_s": 0.7}}, "300 °C": {"log10_of_the_rate_per_s": {"ωB97M-V": -25.9, "PBE0-D3(BJ)": -25.8, "r²SCAN-D4": -24.5, "ωB97M(2)": -26.1}, "spread_across_methods_in_powers_of_ten": 1.6, "in_ωB97M-V": {"set_by": "the saddle", "ΔH_kJ_per_mol": 293, "log10_of_the_prefactor_of_exp(−ΔH/RT)_per_s": 0.9}}, "400 °C": {"log10_of_the_rate_per_s": {"ωB97M-V": -21.7, "PBE0-D3(BJ)": -21.7, "r²SCAN-D4": -20.6, "ωB97M(2)": -22.0}, "spread_across_methods_in_powers_of_ten": 1.4, "in_ωB97M-V": {"set_by": "the saddle", "ΔH_kJ_per_mol": 294, "log10_of_the_prefactor_of_exp(−ΔH/RT)_per_s": 1.1}}}, "species": [{"species": "Mo(NEt2)6", "name": "hexakis(diethylamido)molybdenum", "formula": "C24H60MoN6", "spin": "singlet", "starts_relaxed": {"by the learned potential": 104, "by DFT, until clearly higher": 1}, "in_PBE0-D3(BJ)": {"bonds_to_the_centre": [{"ligand": "NEt2", "count": 4, "distances_Å": {"Mo–N": 2.036}, "bond_order": 0.87, "relaxed_force_constant_N_per_m": 237, "ligand's_intrinsic_charge_e": -0.24}, {"ligand": "NEt2", "count": 2, "distances_Å": {"Mo–N": 2.051}, "bond_order": 0.84, "relaxed_force_constant_N_per_m": 221, "ligand's_intrinsic_charge_e": -0.26}], "angles_degrees": {"N–Mo–N": [89, 90, 91, 178, 179, 180]}, "centre's_charge_e": {"intrinsic": 1.5, "Bader": 2.43}, "dipole_moment_D": 0.08, "highest_filled_level_eV": -5.27, "orbital_gap_eV": 3.64, "zero_point_energy_kJ_per_mol": 2210.0, "entropy_at_298_K_J_per_mol_K": 960, "strongest_harmonic_infrared_bands_[cm⁻¹,km/mol]": [[586, 280], [888, 383], [1042, 457], [2994, 398], [3054, 483]], "atoms_Å": "Mo 0.000 0.000 0.000; C -1.939 -1.303 3.581; C -1.070 -1.670 2.383; N -1.372 -0.989 1.133; C -2.782 -1.118 0.803; C -3.327 -2.537 0.697; H -1.919 -0.232 3.787; H -1.560 -1.818 4.466; H -2.981 -1.600 3.452; H -0.031 -1.468 2.623; H -1.146 -2.757 2.243; H -2.940 -0.608 -0.140; H -3.384 -0.578 1.547; H -2.806 -3.108 -0.072; H -4.383 -2.495 0.420; H -3.259 -3.090 1.636; C 3.753 -0.276 2.046; C 2.352 -0.852 1.874; N 1.289 0.102 1.593; C 1.280 1.140 2.614; C 1.185 0.667 4.060; H 4.459 -1.098 2.180; H 4.065 0.290 1.169; H 3.841 0.375 2.918; H 2.371 -1.578 1.073; H 2.113 -1.417 2.788; H 0.451 1.804 2.411; H 2.189 1.755 2.528; H 1.120 1.540 4.714; H 0.295 0.060 4.227; H 2.054 0.088 4.377; C 3.821 1.451 -1.254; C 2.446 1.779 -0.682; N 1.332 0.986 -1.182; C 1.299 1.000 -2.635; C 1.224 2.370 -3.298; H 3.897 1.669 -2.320; H 4.085 0.402 -1.106; H 4.572 2.056 -0.743; H 2.472 1.663 0.396; H 2.258 2.845 -0.871; H 2.186 0.483 -3.027; H 0.444 0.411 -2.944; H 0.328 2.913 -2.992; H 1.177 2.241 -4.382; H 2.091 2.996 -3.082; C 0.310 4.042 0.928; C -0.455 3.094 0.010; N -0.802 1.792 0.564; C -1.809 1.955 1.604; C -3.185 2.397 1.124; H 1.270 3.622 1.224; H -0.246 4.290 1.834; H 0.499 4.978 0.398; H -1.369 3.613 -0.311; H 0.130 2.931 -0.889; H -1.464 2.682 2.352; H -1.905 1.008 2.123; H -3.176 3.389 0.668; H -3.591 1.695 0.398; H -3.869 2.438 1.974; C -3.525 0.856 -2.312; C -2.020 1.032 -2.132; N -1.287 -0.102 -1.590; C -1.591 -1.317 -2.329; C -1.461 -1.249 -3.848; H -3.951 1.793 -2.675; H -3.780 0.079 -3.032; H -4.024 0.612 -1.373; H -1.849 1.882 -1.482; H -1.602 1.308 -3.112; H -0.938 -2.102 -1.964; H -2.617 -1.642 -2.101; H -1.667 -2.237 -4.266; H -2.161 -0.549 -4.305; H -0.457 -0.964 -4.162; C 1.093 -3.930 0.806; C 0.298 -3.107 -0.203; N 0.831 -1.790 -0.528; C 2.067 -1.934 -1.285; C 1.914 -2.496 -2.693; H 0.594 -4.891 0.954; H 1.153 -3.429 1.771; H 2.109 -4.142 0.469; H 0.211 -3.705 -1.120; H -0.712 -2.977 0.170; H 2.769 -2.580 -0.740; H 2.536 -0.959 -1.345; H 1.528 -3.517 -2.702; H 1.249 -1.877 -3.291; H 2.891 -2.515 -3.183"}}, {"species": "NH3", "name": "ammonia", "formula": "H3N", "smiles": "N", "spin": "singlet"}, {"species": "Mo(NH2)(NEt2)5", "name": "amidopentakis(diethylamido)molybdenum", "formula": "C20H52MoN6", "spin": "singlet", "starts_relaxed": {"by the learned potential": 88, "by DFT, until clearly higher": 2}, "in_PBE0-D3(BJ)": {"bonds_to_the_centre": [{"ligand": "NH2", "count": 1, "distances_Å": {"Mo–N": 2.005}, "bond_order": 0.86, "relaxed_force_constant_N_per_m": 269, "ligand's_intrinsic_charge_e": -0.31}, {"ligand": "NEt2", "count": 3, "distances_Å": {"Mo–N": 2.03}, "bond_order": 0.86, "relaxed_force_constant_N_per_m": 230, "ligand's_intrinsic_charge_e": -0.24}, {"ligand": "NEt2", "count": 1, "distances_Å": {"Mo–N": 2.01}, "bond_order": 0.88, "relaxed_force_constant_N_per_m": 257, "ligand's_intrinsic_charge_e": -0.23}, {"ligand": "NEt2", "count": 1, "distances_Å": {"Mo–N": 2.043}, "bond_order": 0.86, "relaxed_force_constant_N_per_m": 228, "ligand's_intrinsic_charge_e": -0.25}], "angles_degrees": {"N–Mo–N": [87, 88, 90, 91, 92, 95, 173, 179]}, "centre's_charge_e": {"intrinsic": 1.52, "Bader": 2.47}, "dipole_moment_D": 0.22, "highest_filled_level_eV": -5.33, "orbital_gap_eV": 3.62, "zero_point_energy_kJ_per_mol": 1909.1, "entropy_at_298_K_J_per_mol_K": 880, "strongest_harmonic_infrared_bands_[cm⁻¹,km/mol]": [[888, 271], [1045, 264], [3048, 236], [3054, 172], [3133, 172]], "atoms_Å": "Mo 0.000 0.000 0.000; N 0.285 -0.626 1.884; H 1.155 -0.973 2.258; H -0.432 -0.663 2.592; C 0.806 2.711 2.835; C 1.529 2.085 1.651; N 0.708 1.843 0.470; C 0.433 3.078 -0.242; C 1.637 3.834 -0.798; H 0.319 3.653 2.574; H 0.053 2.030 3.230; H 1.523 2.921 3.631; H 1.956 1.139 1.972; H 2.375 2.728 1.383; H -0.122 3.770 0.410; H -0.235 2.837 -1.062; H 1.282 4.695 -1.369; H 2.226 3.211 -1.472; H 2.299 4.215 -0.020; C -0.166 -3.790 1.044; C -1.193 -2.799 0.514; N -0.724 -1.840 -0.487; C -1.067 -2.296 -1.822; C -0.434 -3.606 -2.279; H -0.651 -4.463 1.756; H 0.278 -4.399 0.256; H 0.634 -3.269 1.567; H -1.588 -2.253 1.368; H -2.036 -3.361 0.090; H -2.161 -2.419 -1.893; H -0.786 -1.521 -2.525; H -0.749 -4.455 -1.672; H -0.741 -3.807 -3.308; H 0.655 -3.552 -2.258; C 1.093 -0.205 -3.758; C 0.731 0.938 -2.822; N -0.330 0.625 -1.882; C -1.636 0.786 -2.497; C -2.168 2.212 -2.509; H 1.883 0.103 -4.447; H 1.450 -1.062 -3.186; H 0.239 -0.524 -4.360; H 1.618 1.230 -2.264; H 0.441 1.812 -3.422; H -1.596 0.423 -3.533; H -2.352 0.150 -1.981; H -3.119 2.252 -3.045; H -1.480 2.898 -3.009; H -2.333 2.570 -1.493; C 3.239 -2.446 0.683; C 2.333 -1.963 -0.443; N 1.920 -0.572 -0.356; C 3.089 0.296 -0.366; C 4.070 0.070 -1.510; H 4.210 -1.948 0.684; H 3.417 -3.518 0.574; H 2.781 -2.286 1.661; H 1.437 -2.569 -0.462; H 2.852 -2.136 -1.396; H 3.644 0.201 0.579; H 2.737 1.322 -0.407; H 4.813 0.871 -1.502; H 3.567 0.087 -2.478; H 4.609 -0.874 -1.428; C -4.337 0.430 -0.028; C -3.081 -0.304 0.430; N -1.888 0.515 0.587; C -2.184 1.679 1.403; C -2.651 1.372 2.821; H -5.111 -0.304 -0.258; H -4.152 1.018 -0.928; H -4.739 1.100 0.733; H -3.323 -0.818 1.373; H -2.861 -1.087 -0.289; H -1.292 2.289 1.453; H -2.956 2.290 0.915; H -3.601 0.836 2.841; H -2.785 2.304 3.375; H -1.915 0.771 3.358"}}, {"species": "HNEt2", "name": "diethylamine", "formula": "C4H11N", "smiles": "CCNCC", "spin": "singlet"}], "notes_on_the_results": {"doubts": ["By the learned potential, Mo(NEt2)6 has a rearranged form, with 1 C–H bond broken and 1 N–H bond formed and 2 Mo–N bonds broken, that is about 24 kJ/mol lower. The values are for the intact form."]}, "run_times": ["search over shapes, conformers and spins, with the learned potential OrbMol-v2, 4 runs (4 to 91 atoms): 11 to 7,143 s each on 4 vCPUs (AMD EPYC).", "PBE0-D3(BJ) relaxations and vibrations, in the DFT code, 2 runs (79 to 91 atoms): 122 to 149 s each on one H200.", "single points in four functionals, with PBE0's charges and bond orders, in the DFT code, 3 runs (79 to 95 atoms): 79 to 162 s each on one H200.", "PBE0-D3(BJ) relaxations and vibrations, in the DFT code, 2 runs (4 to 16 atoms): 7 to 40 s each on 4 vCPUs (AMD EPYC).", "single points in four functionals, with PBE0's charges and bond orders, in the DFT code, 2 runs (4 to 16 atoms): 15 to 66 s each on 4 vCPUs (AMD EPYC).", "PBE0 single points without and with spin–orbit coupling, in the DFT code, 3 runs (79 to 95 atoms): 93 to 383 s each on 32 vCPUs (AMD EPYC, Intel Xeon).", "PBE0 single points without and with spin–orbit coupling, in the DFT code, 2 runs (4 to 16 atoms): 3 to 6 s each on 4 vCPUs (AMD EPYC).", "search for the saddle point, with the learned potential OrbMol-v2 (95 atoms): 18,913 s on 4 vCPUs (AMD EPYC).", "PBE0-D3(BJ) saddle search and vibrations, in the DFT code (95 atoms): 203 s on one H200."]}